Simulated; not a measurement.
{"formula": "Ti3SiN4", "space_group": "Pm-3m", "property": "Bader charges", "method": {"name": "r²SCAN, with Bader's analysis of the density", "program": "our DFT code", "known_error": "In our tests on over 100 crystals, our DFT code's and VASP's mean charges of an element differed by 0.01 e in the median, and by about 0.3 e at most, in perchlorates, where our DFT code's match a calculation with all the electrons."}, "notes": ["Sites are numbered by element in the order of the structure's list, and are given only where an element's atoms differ by 0.05 e or more.", "A Bader charge is not an oxidation state: in a salt it's usually smaller, and in an alloy it also counts how the atoms share the space.", "Our own script averages the atoms' charges, and gives any maximum of the density on a bond between two like atoms of a non-metal or metalloid to those atoms.", "Electrons between the atoms, as in an electride, count as an atom's unless the density has a maximum there."], "caution": "The crystal's structure or ground state is in some doubt; see the notes after the results.", "structure": {"cell": {"a": 4.228}, "sites": [["Ti", "3c", 0, 0.5, 0.5], ["Si", "1a", 0, 0, 0], ["N", "1b", 0.5, 0.5, 0.5], ["N", "3d", 0.5, 0, 0]], "relaxed_in": "r²SCAN", "starting_structure": "an ordered model of a disordered alloy, made by putting other elements into a structure from the Materials Project or the Crystallography Open Database and relaxing it with the learned potential PET-OMat"}, "values": {"mean_charges_e": {"Ti": 1.84, "Si": 2.12, "N": -1.91}, "charges_of_unlike_sites_e": {"N1": -1.85, "N2": -1.93}, "mean_basin_volumes_Å3": {"Ti": 7.7, "Si": 6.6, "N": 11.5}}, "ground_state": {"method": "r²SCAN", "program": "our DFT code", "energy_above_hull_meV_per_atom": 467, "magnetic_order": "antiferromagnetic", "kind_of_order_is_decided_in_this_method": false}, "notes_on_the_results": {"notes": ["The remaining notes are on the crystal's structure and ground state.", "The magnetic order is undecided, since the lowest states are too close to rank with confidence. Only some starts reach its moments, and DFT often gives such a metal moments that the real one lacks, so this one's may not be real."]}, "run_times": {"this_property": ["Our DFT code, r²SCAN single point with Bader charges (16 atoms, 9×9×9 k-mesh, spin-polarised): 31 s on 16 vCPUs (AMD EPYC)."]}}